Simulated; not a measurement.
{"formula": "Rh3GeBi2", "space_group": "Cmc2_1", "property": "electric field gradients and quadrupole couplings", "method": {"name": "r²SCAN", "program": "dft", "known_error": "In our tests on 74 crystals, 83 quadrupole couplings of various elements lay typically 10% from the measured ones, and within 25% four times in five, though small ones can be far off."}, "notes": ["The gradients are for atoms at rest. Vzz is the tensor's principal value of largest size. A coupling is the size of eQVzz/h, for the isotope's tabulated quadrupole moment Q (Stone, IAEA, INDC(NDS)-0833, 2021, and for Bi arXiv:2503.19488). A site's number counts its element's sites in the structure's order. The gradients are calculated with harder PAW data than usual, which can change the gradients at elements other than Bi by about a tenth.", "Spin–orbit coupling is left out, which can move the gradients at and beside Bi. In our tests it moved some heavy elements' by next to nothing, and Bi's in Bi₂Se₃ by over half."], "caution": "Some of these results are doubtful; see the notes after them.", "structure": {"cell": {"a": 11.694, "b": 6.775, "c": 5.755}, "sites": [["Rh", "4a", 0, 0.0428, 0], ["Rh", "8b", 0.126, 0.4603, 0.0275], ["Ge", "4a", 0, 0.301, 0.3113], ["Bi", "8b", 0.1729, 0.1708, 0.7126]], "relaxed_in": "r²SCAN", "starting_structure": "a calculated one from the Alexandria database"}, "values": {"sites": {"Rh1": {"Vzz_1e21_V_per_m2": 3.36, "asymmetry": 0.62}, "Rh2": {"Vzz_1e21_V_per_m2": -2.7, "asymmetry": 0.98}, "Ge": {"Vzz_1e21_V_per_m2": -6.71, "asymmetry": 0.58, "isotope": "73Ge", "quadrupole_coupling_size_MHz": 31.8, "highest_NQR_line_MHz": 5.15}, "Bi": {"Vzz_1e21_V_per_m2": 45.6, "asymmetry": 0.64, "Vzz_axis": "at 74° to its shortest bond (to Rh)", "isotope": "209Bi", "quadrupole_coupling_size_MHz": 466, "highest_NQR_line_MHz": 75.0}}}, "ground_state": {"method": "r²SCAN", "program": "dft", "energy_above_hull_meV_per_atom": 35, "magnetic_order": "none"}, "notes_on_the_results": {"notes": ["By Löwdin's projections, Bi's p orbital along the axis of Vzz holds 0.92 electrons, and the two across it 1.07 each on average. These counts move charge from anions to cations, so they compare only between sites with like neighbours, and to about 0.03 electron. In our tests an imbalance of under 0.2 electron followed the gradient poorly.", "At Rh1, Rh2 and Ge, a coarser mesh of k-points may change the gradient by up to a quarter, or by 0.04 × 10²¹ V/m² where it is small.", "Where the asymmetry is near 1, Vzz's sign and axis say little."]}, "run_times": {"this_property": ["r²SCAN single point with electric field gradients (12 atoms, 864 k-points, 800 eV cutoff): 99 s on 16 vCPUs (AMD EPYC).", "r²SCAN single point with electric field gradients (12 atoms, 360 k-points, 800 eV cutoff): 3.1 min on 4 vCPUs (AMD EPYC).", "r²SCAN single point (12 atoms, 360 k-points): 89 s on 4 vCPUs (AMD EPYC).", "Together these used 45 vCPU-minutes."]}}